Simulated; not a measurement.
{"material": "amorphous Zn₆₉Hf₂₆Si₅ oxide", "family": "amorphous oxide semiconductors", "design": {"base": "Zn", "second": "Hf", "second_percent": 26, "third": "Si", "third_percent": 5, "fourth": null, "fourth_percent": 0}, "nominal_atomic_percent": {"Hf": 11.26, "O": 56.71, "Si": 2.16, "Zn": 29.87}, "method": "One cell of this glass, which learned potentials quenched from the melt and DFT then relaxed. One cell's values scatter about the glass's. Springs kept the hot anions from pairing. So fast a quench leaves more disorder than a real glass has, and the composition may really crystallise or unmix. VASP then calculated the cells in r²SCAN+rVV10 at one k-point, without spin. A cell counts as relaxed if no force is over 0.15 eV/Å. A learned potential proposes how the ions follow a strain or a field, and directions in which it slides are pinned. That can leave one cell's modulus a fifth too high. The moduli are Voigt's averages, an upper bound. Neighbours are counted within 1.32 times the cation's usual distance to its three nearest anions, and their means are over the cations. The mean bond length averages each kind of bond's median. The formation energy is from the elements' crystals and molecules, whose runs had their own cutoff and k-meshes, with no correction. The electrons' responses are plain r²SCAN's. The spectrum is of independent electrons on a finer mesh, with the empty bands raised by HSE06's shift. Tauc's line is fitted where α is 30,000 to 200,000 per cm, and no gap is given where it ends well below the cells' lowest transitions. The index is at 633 nm, from ε∞ in a finite field, with that spectrum's dispersion.", "check_against_measurements": {"summary": "Against measurements on dense films and bulk glasses of oxides and oxynitrides, this method's mean error, and its root-mean-square error in a change, were: density 1% low and 5% (45 cases); Young's modulus 18% low and 21% (29 cases); index 1% high and 3% (34 cases); dielectric constant κ 3% low and 37% (76 cases); Tauc gap 13% low and 23% (31 cases, and 1 with no value). Over amorphous materials of all sorts, they were 1% high and 2% for 50 bond lengths, and 1% high and 13% for 53 coordination numbers. No formation energy or thermal conductivity was compared.", "properties": {"density": {"bar": "met", "least_change_taken_as_resolved": "12%"}, "Young's modulus": {"bar": "missed, with an error in a change of 21% (23% among films), against a bar of 11% and 64% for predicting no change", "least_change_taken_as_resolved": "26%"}, "refractive index": {"bar": "missed, with an error in a change of 4.1% among films, against a bar of 3.5% and 19% for predicting no change", "least_change_taken_as_resolved": "7%"}, "dielectric constant κ": {"bar": "missed, with an error in a change of 37% (45% among films), against a bar of 15% and 90% for predicting no change", "least_change_taken_as_resolved": "57%"}, "mean bond length": {"bar": "missed, with an error in a change of 2.7% among films, against a bar of 2% and 22% for predicting no change", "least_change_taken_as_resolved": "4%"}, "mean coordination number": {"bar": "missed, with an error in a change of 13% (15% among films), against a bar of 10% and 69% for predicting no change", "least_change_taken_as_resolved": "17%"}}}, "atoms_in_the_cell": {"Hf": 12, "O": 58, "Si": 2, "Zn": 30}, "density_g_per_cm3": 6.802, "youngs_modulus_gpa": 92.103, "mean_coordination": 4.795, "mean_bond_length_angstrom": 2.015, "formation_energy_ev_per_atom": -2.378, "bulk_modulus_gpa": 95.747, "shear_modulus_gpa": 34.375, "failures": [], "structure_from_the_learned_potential": {"cubic_cell_side_angstrom": 10.826, "positions_angstrom": {"Hf": [[3.228, 4.558, 0.374], [0.707, 6.912, 5.855], [6.493, 2.957, 3.947], [6.47, 1.167, 1.113], [3.945, 2.068, 9.506], [1.333, 4.113, 3.042], [8.897, 1.931, 6.161], [10.12, 10.601, 0.797], [8.336, 7.956, 5.576], [5.382, 8.819, 2.777], [10.783, 5.18, 10.707], [8.249, 2.597, 9.657]], "O": [[8.308, 1.311, 8.103], [1.134, 3.854, 1.033], [8.171, 8.533, 7.461], [3.924, 8.509, 6.417], [8.147, 3.472, 5.106], [0.101, 1.318, 2.093], [5.064, 4.062, 4.809], [4.99, 5.493, 0.631], [8.748, 5.334, 0.807], [4.631, 5.609, 7.252], [0.041, 6.299, 1.729], [7.634, 4.264, 8.593], [5.832, 10.603, 7.291], [6.636, 7.497, 1.598], [4.192, 10.015, 3.872], [0.346, 8.417, 7.379], [5.127, 8.243, 9.38], [10.022, 3.404, 9.997], [10.017, 3.326, 7.27], [6.702, 2.968, 0.061], [3.829, 8.189, 1.579], [6.458, 10.082, 1.694], [8.42, 1.011, 0.272], [10.181, 6.314, 9.157], [2.171, 8.767, 9.617], [7.812, 1.499, 2.994], [8.758, 6.535, 3.364], [2.367, 2.476, 3.668], [2.872, 5.151, 2.41], [5.245, 0.664, 10.374], [0.481, 0.63, 7.528], [1.797, 6.045, 7.305], [2.242, 3.065, 6.624], [10.461, 2.099, 4.805], [1.884, 5.804, 10.275], [1.577, 10.656, 5.167], [5.306, 1.847, 2.684], [1.998, 2.917, 9.3], [10.199, 8.362, 4.863], [3.216, 0.45, 8.468], [5.334, 2.352, 7.886], [4.191, 4.132, 9.369], [1.822, 7.644, 4.25], [0.832, 9.423, 1.629], [9.154, 9.606, 2.416], [4.171, 1.267, 5.728], [7.1, 6.403, 5.368], [6.893, 9.09, 4.487], [3.423, 2.531, 0.61], [9.602, 6.24, 6.284], [4.951, 7.061, 3.859], [9.978, 4.213, 2.926], [6.969, 4.437, 2.743], [8.917, 10.711, 5.7], [0.921, 5.098, 4.779], [9.276, 9.112, 10.445], [0.573, 0.614, 10.31], [6.744, 1.594, 5.684]], "Si": [[5.504, 1.29, 6.685], [9.466, 5.623, 2.243]], "Zn": [[9.641, 8.183, 8.78], [8.701, 5.196, 4.917], [9.24, 5.1, 7.889], [2.739, 4.48, 7.987], [2.764, 9.162, 5.022], [3.49, 3.278, 5.275], [6.678, 6.272, 3.194], [1.4, 10.334, 8.873], [10.817, 8.431, 3.019], [1.437, 2.014, 0.478], [5.795, 4.429, 8.223], [1.475, 7.198, 8.818], [5.183, 5.934, 5.469], [7.808, 10.37, 7.633], [4.658, 10.045, 9.089], [5.408, 9.407, 5.728], [2.264, 8.765, 0.649], [0.533, 3.555, 5.901], [4.381, 7.382, 7.885], [3.858, 1.073, 3.666], [0.936, 0.946, 3.789], [10.77, 10.034, 6.202], [9.493, 2.353, 2.944], [5.142, 7.326, 0.188], [2.308, 1.019, 6.702], [0.345, 2.247, 8.636], [8.158, 10.54, 3.792], [6.76, 4.747, 0.819], [7.997, 8.687, 1.029], [3.155, 6.882, 3.08]]}}, "structure_relaxed_by_dft": {"cubic_cell_side_angstrom": 10.749, "positions_angstrom": {"Hf": [[3.108, 4.474, 0.307], [0.786, 6.905, 5.84], [6.527, 2.787, 3.916], [6.404, 1.073, 1.06], [3.936, 2.014, 9.446], [1.339, 4.004, 3.113], [8.99, 1.872, 6.166], [10.056, 10.593, 0.796], [8.315, 7.829, 5.502], [5.54, 8.491, 2.718], [10.657, 5.265, 10.733], [8.212, 2.599, 9.612]], "O": [[8.243, 1.316, 8.058], [1.124, 3.926, 1.085], [8.225, 8.534, 7.374], [3.86, 8.417, 6.297], [8.214, 3.353, 5.024], [0.057, 1.453, 2.057], [5.013, 4.031, 4.566], [4.935, 5.335, 0.807], [8.72, 5.456, 0.911], [4.533, 5.332, 7.086], [10.735, 6.535, 1.827], [7.594, 4.305, 8.627], [5.754, 10.468, 7.217], [6.604, 7.383, 1.317], [4.301, 9.816, 3.765], [0.472, 8.481, 7.429], [4.908, 7.967, 9.142], [9.931, 3.471, 10.049], [9.969, 3.362, 7.304], [6.655, 2.932, 0.091], [3.857, 8.072, 1.529], [6.535, 9.97, 1.771], [8.355, 0.967, 0.232], [10.138, 6.294, 9.105], [2.264, 8.942, 9.599], [7.814, 1.472, 2.905], [8.63, 6.607, 3.543], [2.425, 2.381, 3.609], [2.942, 5.031, 2.463], [5.114, 0.53, 10.301], [0.303, 0.785, 7.356], [1.993, 6.219, 7.353], [2.256, 3.057, 6.594], [10.535, 2.196, 4.74], [1.854, 5.93, 10.345], [1.605, 10.596, 5.102], [5.294, 1.779, 2.63], [2.024, 3.127, 9.304], [10.222, 8.343, 4.913], [3.08, 0.527, 8.351], [5.306, 2.303, 7.855], [4.256, 4.104, 9.391], [1.758, 7.638, 4.138], [0.984, 9.649, 1.746], [9.178, 9.48, 2.363], [4.172, 1.26, 5.644], [7.08, 6.308, 5.842], [6.88, 8.9, 4.44], [3.342, 2.439, 0.633], [9.674, 6.144, 6.191], [4.876, 6.822, 3.765], [9.969, 4.354, 2.972], [6.935, 4.351, 2.766], [8.876, 10.679, 5.548], [1.169, 5.1, 4.811], [9.352, 9.063, 10.368], [0.51, 0.724, 10.152], [6.74, 1.587, 5.689]], "Si": [[5.474, 1.242, 6.645], [9.371, 5.784, 2.389]], "Zn": [[9.613, 8.157, 8.687], [8.344, 5.164, 4.891], [9.139, 5.141, 7.816], [2.784, 4.47, 7.89], [2.793, 9.119, 4.864], [3.502, 3.221, 5.23], [5.059, 5.092, 2.79], [1.221, 10.299, 8.687], [0.086, 8.373, 2.968], [1.404, 1.996, 0.582], [5.793, 4.398, 8.164], [1.515, 7.292, 8.913], [5.261, 5.908, 5.428], [7.705, 10.306, 7.596], [4.27, 9.767, 9.01], [5.378, 9.299, 5.644], [2.364, 8.945, 0.725], [0.537, 3.643, 5.936], [4.04, 7.116, 7.669], [3.864, 0.937, 3.58], [0.938, 0.9, 3.689], [10.687, 9.961, 6.082], [9.413, 2.498, 3.007], [5.089, 7.16, 0.06], [2.228, 1.052, 6.59], [0.386, 2.327, 8.672], [8.114, 10.416, 3.69], [6.865, 4.773, 0.822], [8.016, 8.563, 0.947], [2.999, 6.911, 2.926]]}}, "run_times": ["melt and quench on the learned potential PET-MAD-S 1.6 (with VASP's single points, to correct its pressure), 6 runs (99 to 102 atoms): 1,685 to 5,227 s each on 16 vCPUs (AMD EPYC, Intel Xeon).", "r²SCAN+rVV10 relaxation in VASP, 6 runs (99 to 102 atoms): 924 to 7,073 s each on 16 vCPUs (AMD EPYC, Intel Xeon).", "r²SCAN response to a field in VASP, 4 runs (99 to 102 atoms): 1,944 to 2,326 s each on 16 vCPUs (AMD EPYC).", "r²SCAN+rVV10 force constants in VASP, 4 runs (99 to 102 atoms): 1,090 to 2,326 s each on 16 vCPUs (AMD EPYC, Intel Xeon).", "r²SCAN+rVV10 elastic constants in VASP, 6 runs (99 to 102 atoms): 2,050 to 3,478 s each on 16 vCPUs (AMD EPYC, Intel Xeon).", "HSE06 levels in VASP, 4 runs (99 to 102 atoms): 217 to 319 s each on 16 vCPUs (AMD EPYC, Intel Xeon).", "r²SCAN optical spectrum in VASP, 4 runs (99 to 102 atoms): 1,742 to 2,259 s each on 16 vCPUs (AMD EPYC)."]}